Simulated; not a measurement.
{"formula": "AgInTeSe", "space_group": "Cc", "property": "surface energy and band edges", "of": {"face": "(1 1 -1)", "terminations": ["Se, with In at 0.57 Å beneath it as cut", "Ag, with Se at 0.71 Å and Ag at 1.23 Å beneath it as cut"]}, "method": {"name": "r²SCAN+rVV10 on a slab, with HSE06 for the band edges that are marked so", "program": "dft", "known_error": "In our tests on ten faces, ionisation energies were on average 0.4 eV off in HSE06 and 0.8 in r²SCAN, and up to 1.1 and 1.7 too low (MgO), and seven faces' affinities 0.3 and 0.4 eV off on average, and up to 0.9 and 1.2; the surface energy is untested."}, "notes": ["The cut breaks 4.6 Ag–Se (2.63 to 2.65 Å), 2.3 Ag–Te (2.78 Å) and 2.3 In–Se (2.61 Å) bonds per nm², for the two new faces together.", "The slab's two sides differ, so its energy and stress are their means, and any pair of numbers is in the order of the terminations.", "The slab is bare and stoichiometric. A learned potential (PET-OMat) chose its cut and starting positions, from which r²SCAN+rVV10 relaxed it, with its middle held. A reconstruction may have been missed.", "The remaining notes are on the crystal's structure and ground state.", "r²SCAN+rVV10 puts Cu's and Ag's filled d levels too high, so such a compound's gap is typically 0.6 to 1.1 eV too narrow, and can close.", "With spin–orbit coupling a gap in r²SCAN+rVV10 is usually too narrow, so it needn't be nearer the real one than the gap without."], "caution": "Some of these results are doubtful; see the notes after them.", "structure": {"cell": {"a": 8.888, "b": 8.899, "c": 7.527, "beta": 125.23}, "sites": [["Ag", "4a", 0, 0.1396, 0], ["In", "4a", 0.0198, 0.383, 0.4984], ["Te", "4a", 0.135, 0.1214, 0.7482], ["Se", "4a", 0.1362, 0.3796, 0.2495]], "relaxed_in": "r²SCAN+rVV10", "starting_structure": "a calculated one from the Open Quantum Materials Database", "slab": {"atoms": 32, "thickness_A": 22.3, "surface_cell": {"a": 6.29, "b": 7.59, "gamma": 113.9}}}, "values": {"mean_surface_energy_J_per_m2": 0.43, "ionisation_energy_eV": [5.45, 5.31], "electron_affinity_eV": [5.0, 4.86], "ionisation_energy_hse06_eV": [5.73, 5.57], "electron_affinity_hse06_eV": [4.81, 4.64], "mean_tensile_surface_stress_averaged_over_directions_N_per_m": 0.0, "outer_atoms_move_out_from_slab_middle_A": [{"Se": -0.19}, {"Ag": -0.99}]}, "ground_state": {"method": "r²SCAN+rVV10", "program": "dft", "energy_above_hull_meV_per_atom": 7, "magnetic_order": "none"}, "notes_on_the_results": {"notes": ["Relaxing forms new Ag–Ag bonds of 2.92 Å.", "It moves Ag atoms by up to 1.2 Å, so the values are of a face that has rearranged, and may no longer end as it was cut.", "The values leave out spin–orbit coupling, which takes the crystal's gap from 0.44 to 0.34 eV, and can move both band edges.", "Another cut of this face gives 0.42 J/m², as the mean of its two sides."]}, "run_times": {"this_property": ["The learned potential PET-OMat, first guess at the structure, which DFT may not use (8 atoms): 16 s on 4 vCPUs (Intel Xeon).", "The learned potential PET-OMat, screening and relaxations of candidate slabs, 3 runs (at most 128 atoms): from 43 s (1 face) to 5.5 min (14 faces) on 16 vCPUs, summing to 7.1 min.", "r²SCAN+rVV10 relaxation in a fixed cell, 12 runs (cell with vacuum): from 31 s (24 atoms, 9 k-points, 5 steps) to 2.2 min (32 atoms, 12 k-points, 6 steps) on 16 vCPUs (Intel Xeon), summing to 11 min.", "r²SCAN+rVV10 single point, 22 runs (cell with vacuum): from 17 s (24 atoms, 9 k-points) to 89 s (32 atoms, 20 k-points) on 16 vCPUs (Intel Xeon), summing to 17 min.", "r²SCAN+rVV10 single point, 3 runs (8 atoms): from 21 s (128 k-points) to 44 s (120 k-points) on 4 vCPUs (Intel Xeon), summing to 94 s.", "r²SCAN+rVV10 single point with band energies, 6 runs (bands at 20 k-points, cell with vacuum): from 75 s (32 atoms, 20 k-points) to 2.5 min (40 atoms, 16 k-points) on 16 vCPUs (Intel Xeon), summing to 11 min.", "r²SCAN+rVV10 single point with band energies (8 atoms, 75 k-points, bands at 1 k-point): 22 s on 4 vCPUs (Intel Xeon).", "HSE06 single point with band energies (8 atoms, 75 k-points, bands at 1 k-point): 35 s on 16 vCPUs (Intel Xeon).", "HSE06 single point (8 atoms, 75 k-points): 1.8 min on 16 vCPUs (AMD EPYC).", "HSE06 single point, 6 runs (24 atoms, 9 k-points, cell with vacuum): 1.9 to 2.5 min each on 16 vCPUs (Intel Xeon), summing to 14 min.", "Together these used 17 vCPU-hours.", "These runs were for 6 cuts of its faces together."]}}